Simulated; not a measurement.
{"formula": "LiMnO4·3H2O", "space_group": "P6_3mc", "property": "spin–orbit splittings at the band edges", "method": {"name": "r²SCAN with spin–orbit coupling", "program": "dft", "known_error": "In our tests on 11 semiconductors with no atom heavier than tellurium, r²SCAN's split-off energies were typically 5% under the measured ones (in Carrier and Wei, arXiv:cond-mat/0403409), while its gaps are usually too narrow, and its spin splittings have had only one test against measurement (Sakano et al., arXiv:1205.3005)."}, "notes": ["The bands, and so the gap, were made self-consistent with spin–orbit coupling, with no atom moved.", "Coordinates of k are in the reciprocal axes of the conventional cell.", "The remaining notes are on the crystal's structure and ground state.", "The gap in r²SCAN+rVV10 is typically 20 to 30% too narrow, by our tests."], "structure": {"cell": {"a": 7.6, "c": 5.236}, "sites": [["Li", "2a", 0, 0, 0], ["Mn", "2b", "1/3", "2/3", 0.2407], ["O", "2b", "1/3", "2/3", 0.9378], ["O", "6c", 0.1233, 0.8767, 0.7491], ["O", "6c", 0.4481, 0.5519, 0.3411], ["H", "12d", 0.0663, 0.3357, 0.763]], "relaxed_in": "r²SCAN+rVV10", "starting_structure": "a calculated one from the Materials Project"}, "values": {"r²SCAN_gap_without_the_coupling_eV": 2.39, "r²SCAN_gap_with_the_coupling_eV": 2.38, "valence_top_at": "K", "conduction_bottom_at": "near k = (0, 0, 0.25)", "valence_spin_splitting_meV": 0, "conduction_spin_splitting_meV": 0}, "ground_state": {"method": "r²SCAN+rVV10", "program": "dft", "energy_above_hull_meV_per_atom": 46, "magnetic_order": "none"}, "notes_on_the_results": {"notes": ["Without the coupling, neither edge is a threefold level that lies clear of the other bands, so no split-off energy is given.", "Spins at the valence edge: the band's two branches lie within 1 meV of each other. The edge is a valley away from the k-points at which time reversal makes them meet, so it has no linear coefficient.", "Spins at the conduction edge: the band's two branches lie within 1 meV of each other. The edge is a valley away from the k-points at which time reversal makes them meet, so it has no linear coefficient."]}, "run_times": {"this_property": ["r²SCAN single point, 2 runs (30 atoms): 12 s (45 k-points) and 18 s (175 k-points) on 4 vCPUs (AMD EPYC).", "r²SCAN single point with band energies (30 atoms, 45 k-points, bands at 37 k-points): 7 s on 16 vCPUs (AMD EPYC).", "r²SCAN single point with band energies (30 atoms, 45 k-points, bands at 12 k-points): 28 s on 4 vCPUs (AMD EPYC).", "r²SCAN+SOC single point with band energies (30 atoms, 45 k-points, with a search for the band edges over many further k-points): 31 s on 16 vCPUs (AMD EPYC).", "Together these used 14 vCPU-minutes."]}}